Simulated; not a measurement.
{"formula": "PtZn2Al", "space_group": "Pmmn", "property": "relaxed structure and formation energy", "method": {"name": "r²SCAN", "program": "our DFT code", "known_error": "On alloys and other crystals with few anions or none in our tests, it missed measured formation enthalpies by 0.05 eV per atom and volumes by 1.5% on average. Its competing phases and elements may have used any of our builds. Put on one zero, their energies agreed within 0.13 meV per atom in nine of ten, but about one magnetic run in fifty ended in another state."}, "notes": ["A learned potential took the relaxation's first steps, and DFT finished it. No distortion of lower symmetry was looked for, except any that an order of spins or orbitals brings, so the crystal may be unstable against one.", "The values with spin–orbit coupling rest on a further run, with no atom moved. All the others leave it out. In our tests on six compounds, our DFT code and VASP differed by 0.01 eV per atom on average in the coupling's effect on the formation energy.", "The hull is built from a list of measured and predicted phases of these elements, in the same method. Most of those were relaxed by a learned potential and then loosely by DFT, which in a few left the potential's cell as it was.", "In our tests the cohesive energies of 22 transition metals missed by 0.4 eV per atom on average, and a compound carries its elements' errors in proportion.", "The states at the Fermi level are averaged over about 0.1 eV.", "The formation energy is relative to fcc Pt, hcp Zn and fcc Al."], "values": {"formation_energy_eV_per_atom": -0.516, "energy_above_hull_meV_per_atom": 101, "cohesive_energy_eV_per_atom": 3.57, "band_gap_eV": 0.0, "states_at_fermi_level_per_eV_per_atom": 0.25, "unenhanced_sommerfeld_coefficient_mJ_per_K2_per_mol_of_atoms": 0.58, "density_g_per_cm3": 10.3, "volume_Å3_per_atom": 14.22, "magnetic_order": "none", "formation_energy_with_spin_orbit_eV_per_atom": -0.501, "band_gap_with_spin_orbit_eV": 0.0, "states_at_fermi_level_with_spin_orbit_per_eV_per_atom": 0.25, "dimensions_of_bonding": 3, "is_polar": false, "nearest_neighbours_Å": {"Pt–Al": 2.62, "Zn–Zn": 2.62}, "neighbours": {"Pt": "4 Al (2 at 2.62 and 2 at 2.67 Å) and 8 Zn (2 at 2.69, 4 at 2.76 and 2 at 2.77 Å) [anticuboctahedron]", "Zn": "4 Zn (1 at 2.62, 2 at 2.65 and 1 at 2.71 Å), 4 Al (1 at 2.66, 2 at 2.79 and 1 at 2.85 Å) and 4 Pt (1 at 2.69, 2 at 2.76 and 1 at 2.77 Å) [anticuboctahedron]", "Al": "4 Pt (2 at 2.62 and 2 at 2.67 Å) and 8 Zn (2 at 2.66, 4 at 2.79 and 2 at 2.85 Å) [anticuboctahedron]"}, "shortest_distances_of_other_pairs_Å": {"Al–Al": 3.68, "Pt–Pt": 3.8}, "lowest_mixture_of_other_formulas": [{"formula": "Pt2Zn11", "space_group": "I-43m", "share_of_atoms": 0.542, "formation_energy_eV_per_atom": -0.306, "structure_is_by_analogy": true}, {"formula": "Pt2Al3", "space_group": "P-3m1", "share_of_atoms": 0.417, "formation_energy_eV_per_atom": -1.083, "structure_is_from": "the Materials Project"}, {"formula": "Zn", "share_of_atoms": 0.042}], "energy_above_that_mixture_meV_per_atom": 101}, "structure": {"origin_choice": 2, "cell": {"a": 4.446, "b": 5.333, "c": 4.797}, "sites": [["Pt", "2a", 0.25, 0.25, 0.1604], ["Zn", "4e", 0.25, 0.0039, 0.6509], ["Al", "2b", 0.25, 0.75, 0.1271]], "relaxed_in": "r²SCAN", "before_relaxation": {"source": "a calculated one from the Open Quantum Materials Database", "space_group": "Pmmn", "origin_choice": 2, "cell": {"a": 4.495, "b": 5.38, "c": 4.831}, "sites": [["Pt", "2a", 0.25, 0.25, 0.157], ["Zn", "4e", 0.25, 0.004, 0.6498], ["Al", "2b", 0.25, 0.75, 0.1265]]}}, "notes_on_the_results": {"notes": ["Another structure of this formula, one from Alexandria in space group P6_3/mmc, lies 63 meV per atom below the crystal. That structure has a formation energy of −0.579 eV per atom and 15.4 Å³ per atom, and is listed with 8 atoms in its primitive cell. On its own mesh of k-points, that structure's gap is zero in r²SCAN.", "No lower state came from starting with parallel spins."]}, "run_times": {"relaxation_and_ground_state": ["The learned potential PET-MAD, first guess at the structure, which DFT may not use (8 atoms): 9 s on 4 vCPUs (AMD EPYC).", "Our DFT code, r²SCAN single point, 5 runs (8 atoms): from 10 s (300 k-points, light settings) to 21 s (784 k-points) on 4 vCPUs (Intel Xeon), summing to 80 s.", "Our DFT code, r²SCAN relaxation, 2 runs (8 atoms, 6 steps): 8 s (336 k-points) and 11 s (784 k-points) on 16 vCPUs.", "Our DFT code, r²SCAN single point with band energies (8 atoms, 420 k-points, bands at 320 k-points): 6 s on 16 vCPUs (Intel Xeon).", "Our DFT code, r²SCAN single point with density of states (8 atoms, 216 k-points, 1,728-point k-mesh for the density of states): 4 s on 16 vCPUs (AMD EPYC).", "Our DFT code, r²SCAN+SOC single point with density of states (8 atoms, 216 k-points, 1,728-point k-mesh for the density of states): 11 s on 16 vCPUs (AMD EPYC).", "Together these used 17 vCPU-minutes."]}}